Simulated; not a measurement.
{"formula": "Li4NiPtO6", "space_group": "C2", "property": "spin–orbit splittings at the band edges", "method": {"name": "r²SCAN with spin–orbit coupling", "program": "dft", "known_error": "In our tests on 11 semiconductors with no atom heavier than tellurium, r²SCAN's split-off energies were typically 5% under the measured ones (in Carrier and Wei, arXiv:cond-mat/0403409), while its gaps are usually too narrow, and its spin splittings have had only one test against measurement (Sakano et al., arXiv:1205.3005)."}, "notes": ["The bands, and so the gap, were made self-consistent with spin–orbit coupling, with no atom moved.", "Coordinates of k are in the reciprocal axes of the conventional cell.", "The remaining notes are on the crystal's structure and ground state.", "In a compound of low-spin Fe, Co or Ni without moments, the gap in r²SCAN+U can be too wide as well as too narrow."], "caution": "Some of these results are doubtful; see the notes after them.", "values": {"r²SCAN_gap_without_the_coupling_eV": 1.02, "r²SCAN_gap_with_the_coupling_eV": 0.93, "valence_top_at": "near k = (0.13, 1, −0.02)", "conduction_bottom_at": "near k = (0.08, 1, 0.44)", "valence_spin_splitting_meV": 120, "valence_spin_splitting_coefficient_α_eV_Å": 0.35, "conduction_spin_splitting_meV": 29, "conduction_spin_splitting_coefficient_α_eV_Å": 0.14}, "structure": {"cell": {"a": 5.012, "b": 8.697, "c": 4.994, "beta": 109.46}, "sites": [["Li", "2a", 0, 0, 0], ["Li", "2a", 0, 0.3281, 0], ["Li", "2a", 0, 0.6487, 0], ["Li", "2b", 0, 0.1609, 0.5], ["Ni", "2b", 0, 0.4935, 0.5], ["Pt", "2b", 0, 0.8268, 0.5], ["O", "4c", 0.2255, 0.6512, 0.7294], ["O", "4c", 0.237, 0.4898, 0.2749], ["O", "4c", 0.2631, 0.8404, 0.2716]], "relaxed_in": "r²SCAN+U (U = 2.4 eV on Ni)", "starting_structure": "a calculated one from the Open Quantum Materials Database"}, "ground_state": {"method": "r²SCAN+U", "program": "dft", "energy_above_hull_meV_per_atom": 0, "magnetic_order": "none"}, "notes_on_the_results": {"notes": ["r²SCAN's gap with the coupling, 0.93 eV, is well under HSE06's with spin–orbit coupling, 2.11, which can make the spin splittings many times too large.", "Without the coupling, the valence edge at the zone-boundary point k = (0, 1, 0) has three levels within 727 meV. With it, the second pair of levels there lies 602 meV lower than the first, and the third 923 meV lower. The closest fit to one threefold level has a split-off energy of 403 meV. That doesn't count as a value, since levels so far apart may be unrelated, and fit by chance.", "Without the coupling, the conduction edge isn't a threefold level that lies clear of the other bands, so it gets no split-off energy.", "Spins at the valence edge: the band's two branches lie 115 meV apart. The edge lies 0.159 Å⁻¹ from the zone-boundary point k = (0, 1, 0), where time reversal makes them meet, and 24 meV higher than the band there. Near that point they part by 2αk, with a linear coefficient α of 0.35 eV Å roughly along [1 0 0], 0.16 roughly along [1 0 3], and next to nothing at right angles to both. The spins turn the opposite way to k as k goes round the point, in Dresselhaus's pattern. Their component along any one axis makes up at most 81% of their squared length, with each direction of k weighted by its splitting squared. Rashba's pattern makes up 11% of the spins' squared length, with the same weights.", "Spins at the conduction edge: the band's two branches lie 29 meV apart. The edge lies 0.114 Å⁻¹ from the zone-boundary point k = (0, 1, 0.5), where time reversal makes them meet, and 9.2 meV lower than the band there. Near that point they part by 2αk, with a linear coefficient α of 0.14 eV Å along [3 0 −1] and next to nothing across it. The spins keep mostly to one axis, along [1 0 2]. Their component along it makes up 95% of their squared length, with each direction of k weighted by its splitting squared. Rashba's pattern makes up 53% of the spins' squared length, with the same weights."]}, "run_times": {"this_property": ["r²SCAN single point, 2 runs (12 atoms): 10 s (100 k-points) and 30 s (448 k-points) on 4 vCPUs (Intel Xeon).", "r²SCAN single point with band energies (12 atoms, 100 k-points, bands at 194 k-points): 15 s on 16 vCPUs (Intel Xeon).", "r²SCAN single point with band energies, 2 runs (12 atoms, 100 k-points): 13 s (bands at 33 k-points) and 15 s (bands at 30 k-points) on 4 vCPUs (Intel Xeon).", "r²SCAN+SOC single point with band energies (12 atoms, 100 k-points, with a search for the band edges over many further k-points): 33 s on 16 vCPUs (Intel Xeon).", "Together these used 17 vCPU-minutes."]}}